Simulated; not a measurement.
{"formula": "SrCd2P2", "space_group": "P-3m1", "property": "elastic stiffness", "method": {"name": "r²SCAN, from the stresses under strains of about 1% with the atoms relaxed, at 0 K", "program": "dft", "known_error": "In our tests of r²SCAN on semiconductors and insulators without moments, the bulk modulus was typically 6% from the measured one (167 crystals), and the shear modulus 4%, mostly too high (57)."}, "notes": ["The constants are the independent ones, in Voigt's notation, with x along a and y in the plane of a and b.", "The first three moduli are a polycrystal's, as Hill's means of Reuss's and Voigt's bounds, and they give the sound speeds and the Debye temperature. The hydrostatic bulk modulus is a single crystal's, in the limit of zero pressure. The minimum conductivity is Cahill's estimate of what vibrations alone would carry in the same solid fully disordered, at high temperature, and isn't the crystal's.", "An elastically stable crystal can still have unstable vibrations.", "The remaining notes are on the crystal's structure and ground state.", "The gap in r²SCAN is typically 20 to 30% too narrow, by our tests."], "structure": {"cell": {"a": 4.355, "c": 7.301}, "sites": [["Sr", "1a", 0, 0, 0], ["Cd", "2d", "1/3", "2/3", 0.3652], ["P", "2d", "1/3", "2/3", 0.7457]], "relaxed_in": "r²SCAN", "starting_structure": "a calculated one from the Materials Project"}, "values": {"bulk_modulus_GPa": 59.3, "shear_modulus_GPa": 37.2, "young_modulus_GPa": 92.2, "poisson_ratio": 0.24, "elastically_stable": true, "elastic_constants_GPa": {"C11": 119, "C12": 36.2, "C13": 31.8, "C33": 97.7, "C44": 33.4, "C14": 2.3}, "density_g_per_cm3": 5.18, "hydrostatic_bulk_modulus_GPa": 58.9, "bulk_modulus_bounds_GPa": [58.9, 59.6], "shear_modulus_bounds_GPa": [36.9, 37.5], "universal_anisotropy_index": 0.09, "bulk_over_shear_modulus": 1.59, "young_moduli_along_x_y_z_GPa": [103, 103, 84.7], "linear_compressibilities_along_x_y_z_per_TPa": [5.0, 5.0, 6.98], "longitudinal_sound_speed_km_per_s": 4.58, "transverse_sound_speed_km_per_s": 2.68, "mean_sound_speed_km_per_s": 2.97, "debye_temperature_K": 307, "minimum_lattice_thermal_conductivity_W_per_m_K": 0.66}, "ground_state": {"method": "r²SCAN", "program": "dft", "energy_above_hull_meV_per_atom": 0, "magnetic_order": "none"}, "run_times": {"this_property": ["r²SCAN relaxation in a fixed cell for the elastic constants, 4 runs (5 atoms, 196 k-points, 3 steps): 16 to 17 s each on 4 vCPUs (AMD EPYC), summing to 67 s."]}}